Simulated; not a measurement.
{"formula": "MgGa2TiO6", "space_group": "R3", "property": "Pockels effect", "method": {"name": "r²SCAN perturbation theory for χ⁽²⁾, the Raman tensors, the Born charges and the vibrations at Γ, in a clamped cell at 0 K and at low optical frequency", "program": "The DFT code, with our own scripts for combining those by Veithen, Gonze and Ghosez's formula", "known_error": "In our tests on ten bulk crystals with gaps over 1.5 eV in r²SCAN, a main entry was typically 16% from the measured one and 0.6 to 1.3 times it, but three or four times off against films of AlN and GaN, and other entries were rougher."}, "notes": ["r is in Voigt's notation, with x along a and z along c. Symmetry gives the entries that aren't listed, and all change sign in the inverted crystal.", "Each largest value is over all polarisations of the light and directions of the field. The field's sense, which isn't given, is the one that makes r positive, and its parts' signs follow that.", "A field E changes the refractive index n by −n³rE/2.", "The remaining notes are on the crystal's structure and ground state.", "In a wide-gap oxide of Ti, V, Nb, Ta, Mo or W, the gap in r²SCAN is typically 0 to 15% below the measured edge of absorption, by our tests."], "structure": {"cell": {"a": 5.025, "c": 13.615}, "sites": [["Mg", "3a", 0, 0, 0], ["Ga", "3a", 0, 0, 0.2144], ["Ga", "3a", 0, 0, 0.7078], ["Ti", "3a", 0, 0, 0.5004], ["O", "9b", 0.002, 0.315, 0.1079], ["O", "9b", 0.0445, 0.6803, 0.2713]], "relaxed_in": "r²SCAN", "starting_structure": "a calculated one from the Alexandria database"}, "values": {"largest_r_pm_per_V": 4.58, "largest_n3r_pm_per_V": 39.2, "largest_n3r_over_the_permittivity_along_the_field_pm_per_V": 2.23, "of_the_largest_r": {"light_polarised": "along c", "field": "along c", "electrons_part_pm_per_V": 0.34, "ions_part_pm_per_V": 4.24, "clamped_permittivity_along_the_field": 18.8, "vibrations_that_give_most": [{"frequency_cm-1": 294, "part_pm_per_V": 2.66, "kinetic_energy": "48% on Mg, 41% on O and 11% on Ti"}, {"frequency_cm-1": 243, "part_pm_per_V": 0.93, "kinetic_energy": "55% on Ga, 30% on O and 12% on Mg"}]}, "of_the_largest_n3r_over_the_permittivity": {"light_polarised": "at θ = 83° from z and φ = 12° from x", "field": "at θ = 78° from z and φ = −15° from x", "refractive_index": 2.116, "r_pm_per_V": 3.92, "electrons_part_pm_per_V": 1.12, "ions_part_pm_per_V": 2.81, "clamped_permittivity_along_the_field": 16.7, "vibrations_that_give_most": [{"frequency_cm-1": 206, "part_pm_per_V": 0.74, "kinetic_energy": "73% on Ga and 22% on O"}, {"frequency_cm-1": 430, "part_pm_per_V": 0.39, "kinetic_energy": "72% on O and 15% on Ga"}]}, "r_pm_per_V": {"r33": -4.58, "r11": -3.69, "r13": -0.98, "r22": 0.6, "r51": -0.37, "r41": -0.27}, "electrons_parts_pm_per_V": {"r33": -0.34, "r11": -1.22, "r13": 0.05, "r22": -0.14, "r51": 0.05, "r41": 0.0}, "ions_parts_pm_per_V": {"r33": -4.24, "r11": -2.47, "r13": -1.03, "r22": 0.74, "r51": -0.42, "r41": -0.27}, "refractive_indices_for_light_polarised": {"across c": 2.117, "along c": 2.046}}, "ground_state": {"method": "r²SCAN", "program": "dft", "energy_above_hull_meV_per_atom": 55, "magnetic_order": "none"}, "notes_on_the_results": {"notes": ["The electrons' response keeps r²SCAN's own gap, which is about 3.9 eV on its k-mesh, though a mesh can miss the band edges. The cell is clamped, as above its acoustic resonances, so the part that a piezoelectric strain adds is left out.", "The product n³r is largest for about the same light and field as r."]}, "run_times": {"this_property": ["r²SCAN DFPT Raman tensors and χ⁽²⁾ with their ground state (10 atoms, 3×3×3 k-mesh, 6×6×6 k-mesh for the density and further k-points of its own for the field's response): 23 s on 16 vCPUs (AMD EPYC).", "r²SCAN DFPT Γ-point phonons, permittivity and Born charges with their ground state (10 atoms, 98 k-points, further k-points of its own for the field's response): 32 s on 16 vCPUs (Intel Xeon).", "Together these used 15 vCPU-minutes."]}}